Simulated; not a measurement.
{"formula": "TlCuPuBr5", "space_group": "C2/c", "property": "magnetic ground state among collinear orders", "method": {"name": "r²SCAN+U (U = 1 eV on Pu)", "program": "dft", "known_error": "Our tests don't give its error for the magnetic order of a compound of Np or Pu, and it can choose the wrong order, or give one to a crystal that really has none."}, "notes": ["The moments are spins alone, and a site's is that within a sphere whose radius is about 0.4 of its atom's shortest bond.", "The values with spin–orbit coupling rest on a further run, with no atom moved and the spins started along c. All the others leave it out. A small change in an actinide's spin doesn't show that the coupling matters little.", "r²SCAN binds monovalent Cu in halides too weakly against divalent Cu and the metal, by 0.3 to 0.5 eV for each Cu atom in our tests against measurement. So it makes the real CuCl, CuBr and CuI unstable, and halides with less Cu too stable.", "The moments on plutonium are the spins alone, without the orbital moment, which opposes the spin and is usually as large or larger. The real moments on plutonium, and their order, may be quite different, or they may vanish. With five 5f electrons plutonium's real moment is about 1 μB at most, and with six it is zero, so a larger spin here doesn't mean a larger real moment."], "caution": "Some of these results are doubtful; see the notes after them.", "values": {"magnetic_order": "ferromagnetic", "kind_of_order_is_decided_in_this_method": false, "net_moment_μB_per_formula_unit": 5.0, "magnetisation_T": 0.21, "site_moments_μB": {"Cu": -0.03, "Pu": 4.84}, "with_spin_orbit": {"sizes_of_spin_moments_μB": {"Pu": 4.68}, "net_spin_moment_μB_per_formula_unit": 4.86}, "without_it_on_the_same_k_points": {"sizes_of_spin_moments_μB": {"Pu": 4.84}, "net_spin_moment_μB_per_formula_unit": 5.0}, "list_of_orders": [{"order": "spins opposed in none of the Pu–Pu pairs at 5.25 Å and all at 7.71 Å", "energy_meV_per_magnetic_atom": -0.3}, {"order": "spins opposed in none of the Pu–Pu pairs at 5.25 Å and half at 7.71 Å", "energy_meV_per_magnetic_atom": -0.3}, {"order": "parallel spins", "energy_meV_per_magnetic_atom": 0}, {"order": "spins opposed in half of the Pu–Pu pairs at 5.25 Å and all at 7.71 Å", "energy_meV_per_magnetic_atom": 1.1}, {"order": "spins opposed in all of the Pu–Pu pairs at 5.25 Å and all at 7.71 Å", "energy_meV_per_magnetic_atom": 2.5}]}, "structure": {"cell": {"a": 9.245, "b": 12.345, "c": 10.506, "beta": 112.93}, "sites": [["Tl", "4e", 0, 0.3688, 0.25], ["Cu", "4e", 0, 0.6912, 0.25], ["Pu", "4a", 0, 0, 0], ["Br", "4e", 0, 0.0978, 0.25], ["Br", "8f", 0.1262, 0.2049, 0.6253], ["Br", "8f", 0.1845, 0.4225, 0.9384]], "relaxed_in": "r²SCAN+U (U = 1 eV on Pu)", "starting_structure": "a calculated one from the Alexandria database"}, "ground_state": {"method": "r²SCAN+U", "program": "dft", "energy_above_hull_meV_per_atom": 52}, "notes_on_the_results": {"notes": ["By their coarse meshes of k-points, the list's energies can be several meV off.", "The magnetic order is undecided, since the lowest states are too close to rank with confidence. One of them has opposed spins and no net moment, and the values are for another.", "This is the lowest state found from seven collinear starts. The list's distances and energies, per Pu, are from rougher runs with fewer k-points, on the structure relaxed from parallel spins. With the full k-points, and relaxed only where that promised a gain, the best other state lies within 0.1 meV per Pu of it. In the rougher runs, an opposed order at +2.5 meV per Pu has a gap in r²SCAN+U that is 0.09 eV wider than parallel spins'. The list leaves out further states, from +1.5 up.", "The electrons with a U may settle in several states, and this is the lowest that a search found in this cell."]}}